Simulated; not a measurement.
{"formula": "Rh2Pt4Cu3", "space_group": "C2/m", "property": "Bader charges", "method": {"name": "r²SCAN, with Bader's analysis of the density", "program": "our DFT code", "known_error": "In our tests on over 100 crystals, our DFT code's and VASP's mean charges of an element differed by 0.01 e in the median, and by about 0.3 e at most, in perchlorates, where our DFT code's match a calculation with all the electrons."}, "notes": ["Sites are numbered by element in the order of the structure's list, and are given only where an element's atoms differ by 0.05 e or more.", "A Bader charge is not an oxidation state: in a salt it's usually smaller, and in an alloy it also counts how the atoms share the space.", "Our own script averages the atoms' charges, and gives any maximum of the density on a bond between two like atoms of a non-metal or metalloid to those atoms.", "Electrons between the atoms, as in an electride, count as an atom's unless the density has a maximum there.", "The values leave out spin–orbit coupling.", "The remaining notes are on the crystal's structure and ground state.", "The magnetic orders were compared without spin–orbit coupling, which is strong on Rh, and can change which is lowest."], "caution": "The crystal's structure or ground state is in some doubt; see the notes after the results.", "values": {"mean_charges_e": {"Rh": 0.02, "Pt": -0.27, "Cu": 0.35}, "charges_of_unlike_sites_e": {"Pt1": -0.21, "Pt2": -0.33, "Cu1": 0.31, "Cu2": 0.36}, "mean_basin_volumes_Å3": {"Rh": 14.3, "Pt": 16.1, "Cu": 10.4}}, "structure": {"cell": {"a": 13.826, "b": 2.723, "c": 6.618, "beta": 92.22}, "sites": [["Rh", "4i", 0.3346, 0, 0.0023], ["Pt", "4i", 0.2242, 0, 0.3289], ["Pt", "4i", 0.4503, 0, 0.6746], ["Cu", "2a", 0, 0, 0], ["Cu", "4i", 0.1104, 0, 0.6648]], "relaxed_in": "r²SCAN", "starting_structure": "a calculated one from the Alexandria database"}, "ground_state": {"method": "r²SCAN", "program": "our DFT code", "energy_above_hull_meV_per_atom": 84, "magnetic_order": "antiferromagnetic", "kind_of_order_is_decided_in_this_method": false}, "notes_on_the_results": {"notes": ["The remaining notes are on the crystal's structure and ground state.", "The magnetic order is undecided, since the lowest states are too close to rank with confidence. Only some starts reach its moments, and DFT often gives such a metal moments that the real one lacks, so this one's may not be real.", "Spin–orbit coupling takes the ground state's largest spin moment from 0.49 to 0.26 μB."]}, "run_times": {"this_property": ["Our DFT code, r²SCAN single point with Bader charges (18 atoms, 360 k-points, spin-polarised): 1.8 min on 16 vCPUs (Intel Xeon)."]}}